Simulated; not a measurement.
{"formula": "C11H12F2O4", "space_group": "C2", "property": "relaxed structure and formation energy", "method": {"name": "r²SCAN+rVV10", "program": "dft", "known_error": "On molecular and organic crystals with hydrogen in our tests, none with a Hubbard U, it put 14 formation energies 0.1 eV per atom below their measured enthalpies, and made volumes 5% too small, on average. Its competing phases and elements may have used any of our builds. Put on one zero, their energies agreed within 0.13 meV per atom in nine of ten, but about one magnetic run in fifty ended in another state."}, "notes": ["The hull is built from a list of measured and predicted phases of these elements, in the same method. Most of those were relaxed by a learned potential and then loosely by DFT, which in a few left the potential's cell as it was.", "The formation energy leaves out zero-point energy, which matters with so much hydrogen.", "The cohesive energy is relative to free atoms, and not to free molecules.", "An organic compound can lie far above the hull and still keep, since its bonds change only over high barriers.", "The groups are judged by their atoms' distances, and leave out bonds to metals.", "A label such as C1 counts that element's sites, in the structure's order.", "The formation energy is relative to graphite, H₂ molecules, O₂ molecules and F₂ molecules.", "Our list of phases has no other structure of this formula, so none was compared.", "In a crystal of molecules, the gap in r²SCAN+rVV10 was typically 35 to 45% narrower than by G₀W₀ in our tests."], "values": {"formation_energy_eV_per_atom": -0.452, "energy_above_hull_meV_per_atom": 261, "cohesive_energy_eV_per_atom": 4.8, "band_gap_eV": 4.07, "gap_is_direct": false, "least_direct_gap_eV": 4.26, "density_g_per_cm3": 1.61, "volume_Å3_per_atom": 8.73, "magnetic_order": "none", "covalent_groups_of_non_metals_per_formula_unit": {"C11H12F2O4": 1}, "dimensions_of_bonding": 0, "is_polar": true, "nearest_neighbours_Å": {"H–O": 0.98, "C–H": 1.08, "C–F": 1.35, "C–C": 1.38, "C–O": 1.41}, "neighbours": {"C1, C9 and C10": "1 H at 1.08 Å and 2 C at 1.38 to 1.39 Å (C–C–C 116 to 122°)", "C2 and C4": "1 F at 1.35 Å and 2 C at 1.38 to 1.39 Å", "C3, C6, C8 and C11": "1 H at 1.09 to 1.10 Å, 1 O at 1.41 to 1.44 Å and 2 C at 1.51 to 1.54 Å", "C5": "3 C (2 at 1.39 and 1 at 1.51 Å)", "C7": "2 H at 1.09 and 1.10 Å (108° apart), 1 O at 1.43 Å and 1 C at 1.52 Å (O–C–C 111°)", "H1 and H6": "1 O at 0.98 to 0.99 Å, facing 1 O at 1.69 to 1.73 Å (O–H···O 172 to 177°)", "H2, H3, H4, H5, H8, H9, H10, H11 and H12": "1 C at 1.08 to 1.10 Å", "H7": "1 O at 0.98 Å, facing 1 O at 1.80 Å (O–H···O 170°)", "O1, O2 and O3": "1 H at 0.98 to 0.99 Å and 1 C at 1.41 to 1.43 Å", "O4": "2 C at 1.43 and 1.44 Å (110° apart)", "F1 and F2": "1 C at 1.35 Å"}, "lowest_mixture_of_other_formulas": [{"formula": "C", "share_of_atoms": 0.362}, {"formula": "(H3O)F", "space_group": "Pnma", "share_of_atoms": 0.345, "formation_energy_eV_per_atom": -1.363, "structure_is_from": "the Materials Project"}, {"formula": "H2O", "space_group": "R-3", "share_of_atoms": 0.207, "formation_energy_eV_per_atom": -1.067, "structure_is_from": "the Materials Project"}, {"formula": "CH4", "space_group": "I-43m", "share_of_atoms": 0.086, "formation_energy_eV_per_atom": -0.258, "structure_is_from": "the Materials Project"}], "energy_above_that_mixture_meV_per_atom": 261}, "structure": {"cell": {"a": 14.465, "b": 4.57, "c": 15.528, "beta": 99.29}, "sites": [["C", "4c", 0.0328, 0, 0.3918], ["C", "4c", 0.0457, 0.7933, 0.33], ["C", "4c", 0.0894, 0.6013, 0.1434], ["C", "4c", 0.1122, 0.1464, 0.4316], ["C", "4c", 0.1317, 0.7314, 0.3051], ["C", "4c", 0.1374, 0.5077, 0.2348], ["C", "4c", 0.1526, 0.1997, 0.8415], ["C", "4c", 0.1701, 0.7529, 0.1088], ["C", "4c", 0.2003, 0.0911, 0.4118], ["C", "4c", 0.209, 0.8831, 0.3482], ["C", "4c", 0.2478, 0.0526, 0.8562], ["H", "4c", -0.0038, 0.3271, 0.0838], ["H", "4c", 0.0358, 0.0449, 0.592], ["H", "4c", 0.0298, 0.7477, 0.1449], ["H", "4c", 0.101, 0.0548, 0.8034], ["H", "4c", 0.1058, 0.3024, 0.2517], ["H", "4c", 0.1326, 0.1039, 0.9619], ["H", "4c", 0.1422, 0.5968, 0.9895], ["H", "4c", 0.1559, 0.4026, 0.8049], ["H", "4c", 0.1808, 0.9703, 0.1378], ["H", "4c", 0.2228, 0.337, 0.6688], ["H", "4c", 0.253, 0.3668, 0.099], ["H", "4c", 0.2397, 0.7099, 0.555], ["O", "4c", 0.0642, 0.3541, 0.0905], ["O", "4c", 0.1235, 0.2752, 0.9224], ["O", "4c", 0.1554, 0.7881, 0.0176], ["O", "4c", 0.2332, 0.4501, 0.2265], ["F", "4c", 0.0302, 0.6407, 0.7083], ["F", "4c", 0.1024, 0.3513, 0.4921]], "relaxed_in": "r²SCAN+rVV10", "before_relaxation": {"source": "a measured one from the Crystallography Open Database", "space_group": "C2", "cell": {"a": 14.684, "b": 4.661, "c": 15.772, "beta": 99.48}, "sites": [["C", "4c", 0.0355, 0, 0.39], ["C", "4c", 0.0481, 0.8028, 0.3275], ["C", "4c", 0.091, 0.6194, 0.1428], ["C", "4c", 0.1136, 0.1424, 0.4294], ["C", "4c", 0.1328, 0.7455, 0.3026], ["C", "4c", 0.1387, 0.5265, 0.2327], ["C", "4c", 0.1535, 0.21, 0.8426], ["C", "4c", 0.1708, 0.7643, 0.1078], ["C", "4c", 0.2004, 0.0945, 0.4092], ["C", "4c", 0.2091, 0.8953, 0.3456], ["C", "4c", 0.2482, 0.0684, 0.857], ["H", "4c", 0.0089, 0.3623, 0.0837], ["H", "4c", 0.025, 0.0413, 0.5964], ["H", "4c", 0.0395, 0.7363, 0.144], ["H", "4c", 0.1111, 0.0693, 0.8089], ["H", "4c", 0.1144, 0.3433, 0.2508], ["H", "4c", 0.1363, 0.1483, 0.9545], ["H", "4c", 0.1447, 0.6523, 0.9942], ["H", "4c", 0.1566, 0.3743, 0.8124], ["H", "4c", 0.1834, 0.9463, 0.1326], ["H", "4c", 0.2302, 0.3653, 0.6719], ["H", "4c", 0.2477, 0.4153, 0.1051], ["H", "4c", 0.2489, 0.6903, 0.5595], ["O", "4c", 0.0652, 0.3746, 0.091], ["O", "4c", 0.1235, 0.2811, 0.9217], ["O", "4c", 0.1555, 0.7943, 0.0175], ["O", "4c", 0.2339, 0.4734, 0.2253], ["F", "4c", 0.0268, 0.6531, 0.7109], ["F", "4c", 0.1038, 0.3387, 0.4913]]}}, "measured": ["Measured at 134 K: a = 14.684 Å, b = 4.661 Å, c = 15.772 Å and β = 99.48° (Bats et al., Acta Crystallographica C, 2000; COD 2010635). The relaxed volume is 4.9% smaller. In the measured cell, the relaxed fractional coordinates put every atom but H within 0.11 Å of its measured place, and every H within 0.23 Å. A measured place of H is often rough, above all where it was found with X-rays, which hardly see H and put it too near the atom that it is bonded to."], "notes_on_the_results": {"notes": ["DFT reaches this structure both by itself and after a learned potential has taken the relaxation's first steps. No distortion of lower symmetry was looked for, except any that an order of spins or orbitals brings, so the crystal may be unstable against one.", "The strongest bonds, judged by their lengths, form separate C₁₁H₁₂O₄F₂ groups, and the shortest contact between those is H–O at 1.69 Å. Between atoms other than H it is O–O at 2.67 Å.", "No moments survive from a start with parallel spins.", "The band gap is indirect, from the zone-boundary point k = (0.5, 0.5, 0) to the zone-boundary point k = (1, 0, 0). The least direct gap lies at the zone-boundary point k = (0.5, 0.5, 0). Here k is in the reciprocal axes of the conventional cell."]}, "run_times": {"relaxation_and_ground_state": ["The learned potential PET-MAD, first guess at the structure, which DFT may not use (58 atoms): 52 s on 4 vCPUs (AMD EPYC).", "r²SCAN+rVV10 single point, 2 runs (58 atoms, 25 k-points, spin-polarised): 25 to 33 s each on 16 vCPUs (Intel Xeon).", "r²SCAN+rVV10 relaxation, 4 runs (58 atoms): from 23 s (15 k-points, 6 steps) to 82 s (25 k-points, 13 steps) on 16 vCPUs (Intel Xeon), summing to 3.4 min.", "r²SCAN+rVV10 single point with band energies, 3 runs (58 atoms, 25 k-points): from 26 s (bands at 46 k-points) to 51 s (bands at 53 k-points) on 16 vCPUs (Intel Xeon), summing to 1.8 min.", "Together these used 1.7 vCPU-hours."]}}